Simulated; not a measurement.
{"formula": "CaAgSbTe3", "space_group": "P2_1/m", "property": "point defect", "of": {"defect": "Dy on Ca's site"}, "method": {"name": "HSE06 supercell at one k-point, with the atoms held where r²SCAN+rVV10 left them after a search in PBEsol, and corrected for its size, with the 4f electrons of Dy held in the core, as many as Dy³⁺ has", "program": "VASP 6.6.1, with our DFT code for the band gap and the permittivities, and pydefect 0.10.1 for the correction", "known_error": "This sort of defect wasn't checked systematically, but donors' levels deeper than 0.1 eV were 0.3 eV from measured ones on average, and anion vacancies' 0.5 eV; any level at which the 4f shell of Dy gains or loses an electron is missing, and so is any charge that needs one."}, "notes": ["Charges from +1 to −1 were calculated, in a supercell of 48 atoms whose images lie 11.6 Å apart. There, at one mean-value k-point, away from Γ, VASP relaxed eleven defect structures with PBEsol, and then, with r²SCAN+rVV10, the best at each charge that the defect held. A relaxation stops, often at its first step in the second functional, once it is predicted to gain under 4 meV more in the first or 8 meV in the second, and that gain is counted. One that runs out of steps may have up to 50 meV left. The size correction (after Kumagai and Oba) uses a static permittivity of 28 to 100 by axis.", "This Dy has its usual valence at a charge of +1, so at −1 the last electrons may be trapped on the host's atoms beside it. Only the nearest neighbours are listed, so longer bonds may be left out.", "The remaining notes are on the crystal's structure and ground state.", "r²SCAN+rVV10 puts Cu's and Ag's filled d levels too high, so such a compound's gap is typically 0.6 to 1.1 eV too narrow, and can close.", "With spin–orbit coupling a gap in r²SCAN+rVV10 is usually too narrow, so it needn't be nearer the real one than the gap without."], "structure": {"cell": {"a": 8.771, "b": 4.334, "c": 9.632, "beta": 102}, "sites": [["Ag", "2e", 0.0758, 0.25, 0.0797], ["Ca", "2e", 0.1802, 0.25, 0.7575], ["Sb", "2e", 0.6698, 0.25, 0.6532], ["Te", "2e", 0.0972, 0.25, 0.3831], ["Te", "2e", 0.5792, 0.25, 0.3379], ["Te", "2e", 0.7372, 0.25, 0.9901]], "relaxed_in": "r²SCAN+rVV10", "starting_structure": "a calculated one from the Alexandria database"}, "values": {"host_band_gap_eV": 1.22, "stable_charges": [1, -1], "transition_levels": [{"charges": "+1/-1", "above_valence_band_eV": 0.95, "below_conduction_band_eV": 0.27}]}, "ground_state": {"method": "r²SCAN+rVV10", "program": "our DFT code", "energy_above_hull_meV_per_atom": 73, "magnetic_order": "none"}, "notes_on_the_results": {"notes": ["VASP then ran HSE06 on three of the defect's structures and on the perfect cell, with the atoms held. Those are the states that were stable in r²SCAN or might become so, and the hybrid hasn't tested any other charge. The valence-band top is the perfect cell's highest level, moved by r²SCAN's step from its k-point to the true top, and the gap of 1.2 eV is HSE06's by our DFT code. These values leave out spin–orbit coupling, which narrows the ground state's gap by 0.22 eV.", "As the Fermi level rises through the gap, the defect's charge goes from +1 to −1. (+1/−1) lies 0.95 eV above the valence-band top and 0.27 eV below the conduction-band bottom. It takes more than one electron at once (negative U), and there the charge 0 lies 0.24 eV higher.", "Counting from the valence-band top, the study from r²SCAN+rVV10's energies, in the same gap, has (+1/−1) at 1.02 eV.", "At a charge of +1, it has 7 Te at 3.14 to 3.39 Å and 3 Ag at 3.47 to 3.74 Å, where Ca had 7 Te at 3.22 to 3.53 Å and 3 Ag at 3.41 to 3.70 Å. At a charge of −1, it has 7 Te at 3.00 to 3.47 Å and 3 Ag at 3.39 to 3.70 Å, where Ca had 7 Te at 3.22 to 3.53 Å and 3 Ag at 3.41 to 3.70 Å, and 2 Sb atoms have moved 0.7 Å off their sites.", "The 4f electrons of Dy are held in the core, so any band edge, level or trapping that they would bring is left out. At a charge of −1 the extra electrons spread widely from each of the search's usual starting structures that settled in PBEsol, whose conduction band lies too low. So four distorted starting structures were relaxed again at a k-point where that band lies 0.11 eV higher. The lowest structure that kept those electrons localised was relaxed in r²SCAN+rVV10 at the usual k-point, and kept them there too."]}, "run_times": {"this_property": ["Our DFT code, r²SCAN single point, 2 runs (12 atoms): 12 s (30 k-points) and 23 s (120 k-points) on 4 vCPUs (AMD EPYC).", "Our DFT code, r²SCAN single point with band energies (12 atoms, 72 k-points, bands at 92 k-points): 21 s on 16 vCPUs (AMD EPYC).", "Our DFT code, r²SCAN single point with band energies, 3 runs (12 atoms): from 26 s (72 k-points, bands at 21 k-points) to 33 s (70 k-points, bands at 4 k-points) on 4 vCPUs, summing to 88 s.", "Our DFT code, HSE06 single point with band energies (12 atoms, 48 k-points, bands at 4 k-points): 3.1 min on 16 vCPUs (AMD EPYC).", "Our DFT code, HSE06 single point (12 atoms, 48 k-points): 1.9 min on 16 vCPUs (AMD EPYC).", "Our DFT code, r²SCAN DFPT Γ-point phonons, permittivity and Born charges with their ground state (12 atoms, 72 k-points, 216-point k-mesh for the density and further k-points of its own for the field's response): 8.4 min on 16 vCPUs (Intel Xeon).", "pydefect, finite-size charge corrections, 16 runs: 2 to 3 s each on 4 vCPUs, summing to 40 s.", "Its runs, timed or not, include those on the perfect crystal, and the semilocal search for the defect's structures."]}}